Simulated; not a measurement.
{"formula": "CsUS3", "space_group": "P6_3/mmc", "property": "electric field gradients and quadrupole couplings", "method": {"name": "r²SCAN+rVV10", "program": "dft", "known_error": "In our tests on 74 crystals, none a known magnet or with a U, 83 quadrupole couplings lay typically 10% from the measured ones, but small ones can be far off, and in four salts with nearly degenerate d orbitals Fe's Mössbauer splittings were mostly 1.6 to 3 times too large."}, "notes": ["The gradients are for atoms at rest. Vzz is the tensor's principal value of largest size. A coupling is the size of eQVzz/h, for the isotope's tabulated quadrupole moment Q (Stone, IAEA, INDC(NDS)-0833, 2021).", "Spin–orbit coupling is left out, which can move the gradients at and beside U. In our tests it moved some heavy elements' by next to nothing, and Bi's in Bi₂Se₃ by over half.", "The remaining notes are on the crystal's structure and ground state.", "A partly filled 5f shell has several states in r²SCAN, and a calculation can end in one that is up to 0.1 eV per atom above the lowest, with another gap and another ranking of the magnetic orders.", "The ground state's moments on uranium are the spins alone, without the orbital moments that spin–orbit coupling brings. The real moments on uranium, and their order, may be quite different, or they may vanish.", "r²SCAN puts the filled 5f levels of uranium too high and the empty ones too low, so the real gap may be much wider than r²SCAN's.", "With spin–orbit coupling a gap in r²SCAN+rVV10 is usually too narrow, so it needn't be nearer the real one than the gap without.", "r²SCAN+rVV10 can choose the wrong magnetic order, or give one to a crystal that really has none."], "values": {"sites": {"Cs": {"Vzz_1e21_V_per_m2": 5.68, "asymmetry": 0.0, "isotope": "133Cs", "quadrupole_coupling_size_MHz": 0.471, "highest_NQR_line_MHz": 0.101}, "U": {"Vzz_1e21_V_per_m2": null}, "S": {"Vzz_1e21_V_per_m2": -0.24, "asymmetry": 0.1, "Vzz_axis": "along c", "isotope": "33S", "quadrupole_coupling_size_MHz": 0.406, "highest_NQR_line_MHz": 0.203}}}, "structure": {"cell": {"a": 7.365, "c": 6.784}, "sites": [["Cs", "2c", "1/3", "2/3", 0.25], ["U", "2a", 0, 0, 0], ["S", "6h", 0.8424, 0.6848, 0.25]], "relaxed_in": "r²SCAN+rVV10", "starting_structure": "a calculated one from the Alexandria database"}, "ground_state": {"method": "r²SCAN+rVV10", "program": "dft", "energy_above_hull_meV_per_atom": 23, "magnetic_order": "antiferromagnetic"}, "notes_on_the_results": {"notes": ["In 10²¹ V/m², Vzz comes out as −57.8 (asymmetry 0.00) at U. That isn't given as a value, since the f shell may be partly filled, and this calculation can't be relied on for which of its orbitals are filled.", "By Löwdin's projections, S's p orbital along the axis of Vzz holds 1.47 electrons, and the two across it 1.48 each on average. These counts move charge from anions to cations, so they compare only between sites with like neighbours, and to about 0.03 electron. In our tests an imbalance of under 0.2 electron followed the gradient poorly.", "The gradients are those of the magnetic state, whose order, uneven filling of the orbitals or slight distortion can give a site a gradient or an asymmetry that the structure's symmetry forbids. Where it makes a site's atoms differ, the largest is given. Vzz runs from −0.24 to −0.11 at S. An NQR line leaves out the hyperfine field of that order, which would split it."]}, "run_times": {"this_property": ["r²SCAN+rVV10 single point with electric field gradients (20 atoms, 108 k-points, spin-polarised): 3.4 min on 16 vCPUs (Intel Xeon).", "r²SCAN+rVV10 single point (20 atoms, 108 k-points, spin-polarised): 4.4 min on 16 vCPUs (Intel Xeon).", "Together these used 2.1 vCPU-hours."]}}